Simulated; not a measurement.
{"formula": "NbVGaC", "space_group": "P-3m1", "property": "optical response and colour of a metal", "method": {"name": "r²SCAN", "program": "dft", "known_error": "In our tests on 21 metals, its reflectance near 633 nm missed the measured one by 4 percentage points in the median, but by 19 to 28 in copper, TiN and AuAl₂, and in an earlier test by 38 in VN."}, "notes": ["The spectrum is that of independent particles, without local fields or spin–orbit coupling. The free electrons' damping isn't calculated, but taken as 0.1 eV. The transitions between bands are smeared by 0.1 eV, and their lifetimes, which would smooth peaks and dips, are left out.", "A reflectance is a flat surface's at normal incidence, and the colour is that of its mirror reflection in daylight. They and ε are means over polarisations. The film is free-standing and has that mean ε, and the sunlight is AM1.5G. The sphere is far smaller than the wavelength, and a value for a range is a mean over photon energy.", "The lowest plasmon is taken as the first energy at which ε₁ rises through zero with an ε₂ under 2, or under 5 if that zero is sharp. The strongest peak of energy loss can lie far higher. Over 8 eV ε₁ often grazes zero, so the plasmon can be many eV wide, and another zero could have counted. Its energy hasn't been tested against measurement."], "values": {"unscreened_plasma_energy_of_free_electrons_eV": 3.84, "least_unscreened_plasma_energy_over_polarisations_eV": 2.19, "polarisation_of_plasmon_and_onset": "across c", "lowest_plasmon_eV": 18.47, "interband_onset_eV": null, "reflectance_percent": {"450 nm": 48, "550 nm": 49, "633 nm": 49, "650 nm": 48}, "permittivity_at_633_nm": {"ε1": 8.8, "ε2": 20}, "interband_ε2": {"0.5 eV": 42, "0.75 eV": 25, "1 eV": 31, "1.25 eV": 27, "1.5 eV": 21, "2 eV": 20, "3 eV": 19, "5 eV": 15}, "colour_CIELAB": {"L*": 76, "a*": -1, "b*": 0, "C*": 1}, "sunlight_absorbed_by_an_opaque_piece_percent": 47, "daylight_through_a_10_nm_film_percent": 22, "width_of_hyperbolic_range_eV": 0.0, "absorption_of_a_small_sphere_in_water_um2_per_um3": {"400 to 700 nm": 11, "700 to 1350 nm": 5.3}, "mean_interband_ε2_from_800_to_2500_nm": 27}, "structure": {"cell": {"a": 3.048, "c": 13.109}, "sites": [["Nb", "2d", "1/3", "2/3", 0.0963], ["V", "2d", "1/3", "2/3", 0.4212], ["Ga", "2d", "1/3", "2/3", 0.7351], ["C", "1a", 0, 0, 0], ["C", "1b", 0, 0, 0.5]], "relaxed_in": "r²SCAN", "starting_structure": "a calculated one, made by putting other elements into a structure from the Materials Project or the Crystallography Open Database and relaxing it with the learned potential PET-OMat"}, "ground_state": {"method": "r²SCAN", "program": "dft", "energy_above_hull_meV_per_atom": 35, "magnetic_order": "none"}, "notes_on_the_results": {"notes": ["The free electrons' plasma energy is 3.84 eV (4.4 across c and 2.2 along c). The plasmon is given for light polarised across c, where the crystal conducts best. That polarisation's ε₁ first rises through zero at 0.86 eV, but with an ε₂ of 27 that is too damped to count as a plasmon. The lowest zero that is sharp, or has little loss, is the plasmon at 18.47 eV.", "Up to 8 eV, the mean ε₂ of the transitions between bands has a local peak of 17 at 5.4 eV. For light polarised across c, the ε₂ of the transitions between bands is already over 1 at 0.3 eV, the lowest energy that is looked at, so no onset is given. A clear window, in which it stays under 1 just above the plasmon, is looked for only where the plasmon lies under 5 eV.", "Between 0.5 and 5 eV, a small sphere of it in water absorbs with its most prominent peak at 3.92 eV, where its cross-section for each volume is 32 μm² per μm³ and ε is 0.60 + 11i for the polarisation that absorbs most. The sphere's plasmon needs ε₁ near −3.5 and a small ε₂.", "From 0.3 eV, the lowest energy that is looked at, to 0.86 eV, ε₁ is negative for one polarisation and positive for another, and that is the widest of several such stretches. But to count as hyperbolic it has to be larger in size than ε₂ in both, and no such range is 0.05 eV wide. Within that stretch it comes nearest at 0.75 eV, where ε is −11 + 27i across c and 12 + 30i along c."]}, "run_times": {"this_property": ["r²SCAN single point with independent-particle optics (8 atoms, 784 k-points, 98 bands, k·p interpolation between the k-points): 57 s on 4 vCPUs (AMD EPYC)."]}}